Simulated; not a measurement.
{"material": "amorphous In₃₈Al₂₃Si₂₀Sn₁₉ oxide", "family": "amorphous oxide semiconductors", "design": {"base": "In", "second": "Sn", "second_percent": 19, "third": "Al", "third_percent": 23, "fourth": "Si", "fourth_percent": 20}, "nominal_atomic_percent": {"Al": 8.53, "In": 14.1, "O": 62.89, "Si": 7.42, "Sn": 7.05}, "method": "One cell of this glass, which learned potentials quenched from the melt and DFT then relaxed. One cell's values scatter about the glass's. Springs kept the hot anions from pairing. So fast a quench leaves more disorder than a real glass has, and the composition may really crystallise or unmix. VASP then calculated the cells in r²SCAN+rVV10 at one k-point, without spin. A cell counts as relaxed if no force is over 0.15 eV/Å. A learned potential proposes how the ions follow a strain or a field, and directions in which it slides are pinned. That can leave one cell's modulus a fifth too high. The moduli are Voigt's averages, an upper bound. Neighbours are counted within 1.32 times the cation's usual distance to its three nearest anions, and their means are over the cations. The mean bond length averages each kind of bond's median. The formation energy is from the elements' crystals and molecules, whose runs had their own cutoff and k-meshes, with no correction. The electrons' responses are plain r²SCAN's. The spectrum is of independent electrons on a finer mesh, with the empty bands raised by HSE06's shift. Tauc's line is fitted where α is 30,000 to 200,000 per cm, and no gap is given where it ends well below the cells' lowest transitions. The index is at 633 nm, from ε∞ in a finite field, with that spectrum's dispersion.", "check_against_measurements": {"summary": "Against measurements on dense films and bulk glasses of oxides and oxynitrides, this method's mean error, and its root-mean-square error in a change, were: density 1% low and 5% (45 cases); Young's modulus 18% low and 21% (29 cases); index 1% high and 3% (34 cases); dielectric constant κ 3% low and 37% (76 cases); Tauc gap 13% low and 23% (31 cases, and 1 with no value). Over amorphous materials of all sorts, they were 1% high and 2% for 50 bond lengths, and 1% high and 13% for 53 coordination numbers. No formation energy or thermal conductivity was compared.", "properties": {"density": {"bar": "met", "least_change_taken_as_resolved": "12%"}, "Young's modulus": {"bar": "missed, with an error in a change of 21% (23% among films), against a bar of 11% and 64% for predicting no change", "least_change_taken_as_resolved": "26%"}, "refractive index": {"bar": "missed, with an error in a change of 4.1% among films, against a bar of 3.5% and 19% for predicting no change", "least_change_taken_as_resolved": "7%"}, "dielectric constant κ": {"bar": "missed, with an error in a change of 37% (45% among films), against a bar of 15% and 90% for predicting no change", "least_change_taken_as_resolved": "57%"}, "mean bond length": {"bar": "missed, with an error in a change of 2.7% among films, against a bar of 2% and 22% for predicting no change", "least_change_taken_as_resolved": "4%"}, "mean coordination number": {"bar": "missed, with an error in a change of 13% (15% among films), against a bar of 10% and 69% for predicting no change", "least_change_taken_as_resolved": "17%"}}}, "atoms_in_the_cell": {"Al": 8, "In": 14, "O": 63, "Si": 8, "Sn": 7}, "density_g_per_cm3": 5.142, "youngs_modulus_gpa": 101.203, "mean_coordination": 5.243, "mean_bond_length_angstrom": 1.987, "formation_energy_ev_per_atom": -2.301, "bulk_modulus_gpa": 97.248, "shear_modulus_gpa": 38.145, "failures": [], "structure_from_the_learned_potential": {"cubic_cell_side_angstrom": 10.803, "positions_angstrom": {"Al": [[8.443, 6.78, 1.431], [5.462, 0.88, 7.559], [0.347, 7.128, 3.517], [3.04, 2.469, 8.868], [2.06, 3.094, 5.857], [8.142, 0.682, 7.429], [1.722, 8.988, 4.997], [0.54, 3.622, 2.909]], "In": [[2.544, 10.629, 7.448], [4.551, 4.14, 4.112], [6.173, 9.114, 8.892], [1.432, 4.926, 9.237], [4.034, 7.555, 3.48], [0.128, 2.024, 8.361], [10.351, 1.523, 5.201], [1.019, 10.737, 2.417], [0.295, 8.087, 0.487], [8.509, 0.141, 2.028], [5.352, 1.351, 1.783], [0.497, 8.198, 7.899], [7.738, 3.667, 6.657], [6.875, 0.362, 4.748]], "O": [[6.136, 3.852, 2.675], [4.528, 6.488, 7.184], [5.914, 4.426, 6.067], [9.362, 6.417, 10.744], [9.913, 10.432, 0.611], [9.235, 8.148, 6.944], [10.427, 3.853, 9.406], [9.274, 2.246, 7.007], [4.266, 5.689, 2.371], [1.468, 6.391, 7.752], [3.987, 5.44, 10.585], [9.866, 3.133, 2.181], [8.08, 2.181, 0.332], [2.864, 4.681, 5.369], [2.26, 9.072, 8.892], [7.189, 7.337, 8.688], [5.0, 0.62, 3.763], [0.27, 9.014, 3.904], [0.763, 3.092, 4.592], [5.624, 2.69, 10.75], [7.023, 7.802, 1.326], [1.982, 7.206, 2.604], [2.507, 3.199, 10.398], [4.942, 8.898, 10.713], [6.536, 10.491, 1.318], [3.98, 3.035, 1.962], [1.404, 6.47, 10.604], [6.911, 1.204, 8.828], [9.012, 10.786, 5.897], [4.843, 8.995, 2.455], [5.062, 6.212, 4.63], [4.507, 10.49, 8.717], [6.72, 10.236, 7.144], [1.997, 3.512, 7.778], [1.965, 1.029, 9.088], [6.797, 1.705, 6.329], [1.003, 9.584, 6.479], [9.416, 7.01, 4.554], [10.106, 0.555, 3.376], [3.395, 2.332, 4.827], [7.431, 3.638, 8.908], [1.796, 4.173, 1.757], [7.8, 9.695, 10.008], [4.166, 0.229, 6.181], [7.384, 1.634, 2.973], [8.783, 5.574, 7.696], [10.786, 5.323, 3.46], [8.283, 5.529, 2.728], [1.81, 9.506, 0.936], [3.486, 0.97, 0.705], [10.268, 8.783, 9.543], [1.258, 1.495, 6.509], [9.957, 7.598, 2.092], [1.176, 7.186, 5.18], [1.443, 1.905, 2.044], [4.462, 2.246, 8.01], [7.831, 9.584, 3.771], [3.356, 8.296, 5.317], [7.066, 6.867, 6.139], [8.752, 4.254, 4.936], [2.415, 10.6, 4.2], [7.327, 4.875, 0.513], [9.543, 0.379, 8.716]], "Si": [[7.013, 2.382, 9.92], [5.666, 6.036, 6.119], [2.602, 2.598, 1.143], [3.69, 0.729, 4.706], [5.916, 8.962, 1.267], [9.312, 10.074, 9.915], [9.24, 5.469, 4.051], [8.08, 7.042, 7.403]], "Sn": [[8.724, 4.96, 9.655], [9.28, 8.983, 5.001], [3.21, 10.105, 10.343], [2.63, 5.887, 1.226], [2.757, 6.477, 6.219], [5.327, 4.536, 0.905], [8.006, 3.449, 2.075]]}}, "structure_relaxed_by_dft": {"cubic_cell_side_angstrom": 10.787, "positions_angstrom": {"Al": [[8.418, 6.748, 1.429], [5.453, 0.879, 7.548], [0.35, 7.11, 3.503], [3.041, 2.479, 8.847], [2.051, 3.089, 5.852], [8.131, 0.673, 7.428], [1.725, 8.974, 4.982], [0.555, 3.608, 2.893]], "In": [[2.525, 10.617, 7.426], [4.539, 4.119, 4.096], [6.144, 9.065, 8.877], [1.422, 4.921, 9.23], [4.019, 7.558, 3.477], [0.123, 2.02, 8.362], [10.308, 1.547, 5.192], [1.021, 10.735, 2.417], [0.283, 8.085, 0.499], [8.491, 0.119, 2.053], [5.352, 1.359, 1.789], [0.496, 8.181, 7.891], [7.719, 3.648, 6.648], [6.853, 0.321, 4.77]], "O": [[6.131, 3.845, 2.663], [4.524, 6.474, 7.183], [5.913, 4.419, 6.039], [9.363, 6.415, 10.727], [9.883, 10.396, 0.621], [9.224, 8.14, 6.939], [10.401, 3.852, 9.403], [9.254, 2.239, 7.012], [4.285, 5.716, 2.341], [1.463, 6.376, 7.739], [3.991, 5.441, 10.539], [9.865, 3.138, 2.148], [8.052, 2.193, 0.338], [2.855, 4.669, 5.355], [2.252, 9.056, 8.877], [7.175, 7.289, 8.681], [5.003, 0.626, 3.76], [0.279, 8.999, 3.884], [0.764, 3.089, 4.582], [5.605, 2.704, 10.731], [7.006, 7.784, 1.329], [1.977, 7.208, 2.586], [2.511, 3.203, 10.378], [4.916, 8.865, 10.709], [6.528, 10.483, 1.302], [3.978, 3.041, 1.974], [1.404, 6.481, 10.58], [6.901, 1.2, 8.816], [9.003, 10.767, 5.896], [4.843, 9.008, 2.475], [5.03, 6.202, 4.622], [4.507, 10.475, 8.709], [6.712, 10.204, 7.13], [1.986, 3.51, 7.759], [1.971, 1.028, 9.085], [6.776, 1.694, 6.326], [0.983, 9.565, 6.458], [9.417, 6.988, 4.565], [10.092, 0.554, 3.38], [3.386, 2.324, 4.826], [7.41, 3.643, 8.891], [1.807, 4.186, 1.748], [7.772, 9.66, 9.979], [4.168, 0.217, 6.172], [7.388, 1.628, 3.004], [8.787, 5.565, 7.667], [10.785, 5.307, 3.453], [8.276, 5.507, 2.734], [1.806, 9.507, 0.929], [3.479, 0.978, 0.717], [10.249, 8.768, 9.525], [1.245, 1.489, 6.502], [9.931, 7.572, 2.1], [1.19, 7.168, 5.154], [1.438, 1.922, 2.049], [4.458, 2.252, 7.982], [7.82, 9.545, 3.769], [3.357, 8.297, 5.332], [7.05, 6.872, 6.123], [8.757, 4.21, 4.925], [2.418, 10.575, 4.189], [7.325, 4.918, 0.508], [9.522, 0.379, 8.715]], "Si": [[6.991, 2.385, 9.9], [5.654, 6.029, 6.105], [2.604, 2.61, 1.144], [3.69, 0.724, 4.699], [5.904, 8.951, 1.271], [9.286, 10.048, 9.901], [9.243, 5.448, 4.054], [8.074, 7.029, 7.383]], "Sn": [[8.703, 4.971, 9.632], [9.292, 8.974, 4.993], [3.201, 10.102, 10.325], [2.641, 5.895, 1.205], [2.755, 6.459, 6.211], [5.335, 4.557, 0.89], [8.002, 3.432, 2.089]]}}, "run_times": ["melt and quench on the learned potential PET-MAD-S 1.6 (with VASP's single points, to correct its pressure), 6 runs (97 to 102 atoms): 1,844 to 6,821 s each on 16 vCPUs (AMD EPYC, Intel Xeon).", "r²SCAN+rVV10 relaxation in VASP, 6 runs (97 to 102 atoms): 367 to 1,748 s each on 16 vCPUs (AMD EPYC, Intel Xeon).", "r²SCAN response to a field in VASP, 4 runs (97 to 102 atoms): 1,276 to 4,311 s each on 16 vCPUs (AMD EPYC).", "r²SCAN+rVV10 force constants in VASP, 4 runs (97 to 102 atoms): 912 to 1,647 s each on 16 vCPUs (AMD EPYC).", "r²SCAN+rVV10 elastic constants in VASP, 6 runs (97 to 102 atoms): 903 to 2,137 s each on 16 vCPUs (AMD EPYC, Intel Xeon).", "HSE06 levels in VASP, 4 runs (97 to 102 atoms): 205 to 323 s each on 16 vCPUs (AMD EPYC).", "r²SCAN optical spectrum in VASP, 4 runs (97 to 102 atoms): 822 to 2,414 s each on 16 vCPUs (AMD EPYC, Intel Xeon)."]}